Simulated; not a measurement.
{"formula": "AlGeP", "space_group": "P3m1", "property": "surface energy and band edges", "of": {"face": "(0 0 0 1)", "terminations": ["Ge, with Ge at 0.86 Å and Al at 3.35 Å beneath it as cut", "P, with Al at 0.77 Å and P at 3.13 Å beneath it as cut"]}, "method": {"name": "r²SCAN on a slab", "program": "dft"}, "notes": ["The cut breaks 7.5 Ge–P (2.37 Å) bonds per nm², for the two new faces together.", "The slab's two sides differ, so its energy and stress are their means, and any pair of numbers is in the order of the terminations.", "The slab is bare and stoichiometric. A learned potential (PET-OMat) chose its cut."], "caution": "Some of these results are doubtful; see the notes after them.", "values": {"mean_surface_energy_J_per_m2": null, "ionisation_energy_eV": null, "electron_affinity_eV": null}, "structure": {"cell": {"a": 3.92, "c": 9.641}, "sites": [["Al", "1a", 0, 0, 0], ["Al", "1b", "1/3", "2/3", 0.3268], ["Ge", "1a", 0, 0, 0.7411], ["Ge", "1c", "2/3", "1/3", 0.6521], ["P", "1b", "1/3", "2/3", 0.0816], ["P", "1c", "2/3", "1/3", 0.4067]], "relaxed_in": "r²SCAN", "starting_structure": "a calculated one from the Alexandria database", "slab": {"atoms": 18, "thickness_A": 28.9, "surface_cell": {"a": 3.92, "b": 3.92, "gamma": 120.0}}}, "ground_state": {"method": "r²SCAN", "program": "dft", "energy_above_hull_meV_per_atom": 63, "magnetic_order": "none"}, "notes_on_the_results": {"notes": ["As cut, the slab has an electric field inside, from a polar cut or from charge that passes between its sides, and it wasn't relaxed. Another termination of this face needn't have one. Such a field tilts a slab's levels, and makes its energy depend on its thickness. So its figures are unreliable, and none is given as a value.", "The remaining notes are on the crystal's structure and ground state.", "At its size, the gap in r²SCAN is typically 20 to 40% too narrow, by our tests, and can be under half the real one."], "on_the_method": {"known_error": "None applies, since it gives no value."}}, "run_times": {"this_property": ["The learned potential PET-OMat, first guess at the structure, which DFT may not use (6 atoms): 6 s on 4 vCPUs (AMD EPYC).", "The learned potential PET-OMat, screening and relaxations of candidate slabs, 6 runs (at most 128 atoms): from 29 s (1 face) to 4.8 min (14 faces) on 16 vCPUs, summing to 9.7 min.", "r²SCAN relaxation in a fixed cell, 8 runs (cell with vacuum): from 23 s (36 atoms, 6 k-points, 6 steps) to 4.7 min (84 atoms, 20 k-points, 8 steps) on 16 vCPUs (AMD EPYC), summing to 15 min.", "r²SCAN single point, 23 runs: from 14 s (18 atoms, 196 k-points, cell with vacuum) to 4.0 min (84 atoms, 42 k-points, cell with vacuum) on 16 vCPUs (AMD EPYC), summing to 34 min.", "r²SCAN single point, 8 runs: from 6 s (6 atoms, 108 k-points) to 63 s (6 atoms, 1,764 k-points) on 4 vCPUs (AMD EPYC), summing to 2.6 min.", "r²SCAN single point (6 atoms, 270 k-points): 20 s on 4 vCPUs (Intel Xeon 6975P-C).", "r²SCAN single point with band energies, 2 runs (bands at 17 k-points, cell with vacuum): 65 s (54 atoms, 15 k-points) and 4.6 min (84 atoms, 42 k-points) on 16 vCPUs (AMD EPYC).", "r²SCAN single point with band energies, 2 runs (6 atoms, bands at 1 k-point): 5 s (81 k-points) and 6 s (144 k-points) on 4 vCPUs (AMD EPYC).", "HSE06 single point, 4 runs: from 9 s (6 atoms, 144 k-points) to 3.1 min (60 atoms, 6 k-points, cell with vacuum) on 16 vCPUs (AMD EPYC), summing to 7.5 min.", "Together these used 20 vCPU-hours.", "These runs were for 8 cuts of its faces together."]}}